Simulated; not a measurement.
{"formula": "GdCuO3", "space_group": "R-3c", "property": "shifts of the vibrations at Γ with pressure", "method": {"name": "harmonic modes at Γ, from force constants by displacements in r²SCAN, in cells with 2% less and more volume, with the shape and atoms relaxed, in the same magnetic order", "program": "The DFT code, with our own scripts for the modes and their slopes", "known_error": "We haven't tested a magnet's slopes against measurement, but in 14 insulators without moments, half of 62 measured slopes, all under 10 cm⁻¹ per GPa, were met within 0.4."}, "notes": ["A Grüneisen parameter is −d ln ν/d ln V, and a slope is that times the frequency over the bulk modulus, both at zero pressure and 0 K.", "Under 50 cm⁻¹ neither a Grüneisen parameter nor a slope counts as a value, since a small error in the forces can change them much.", "In our tests, two codes' Grüneisen parameters differed by up to 0.15 for lines above 170 cm⁻¹, and mostly by up to 0.4 for those from 90 to 150, and none under 90 was compared. For a line near 90 cm⁻¹ that pressure softens fast, they were −5.9 and −4.4.", "Polar modes are taken at their transverse frequencies.", "The magnetic order lowers the symmetry, and so splits some lines. Their means are given.", "The remaining notes are on the crystal's structure and ground state.", "r²SCAN can choose the wrong magnetic order, or give one to a crystal that really has none."], "caution": "The crystal's structure or ground state is in some doubt; see the notes after the results.", "structure": {"cell": {"a": 5.44, "c": 12.682}, "sites": [["Gd", "6a", 0, 0, 0.25], ["Cu", "6b", 0, 0, 0], ["O", "18e", 0.4195, 0, 0.25]], "relaxed_in": "r²SCAN", "starting_structure": "a calculated one from the Alexandria database"}, "values": {"highest_mode_slope_cm-1_per_GPa": 6.0, "highest_mode_gruneisen_parameter": 1.85, "least_gruneisen_parameter_of_modes_from_50_cm-1": 0.4, "modes": [{"frequency_cm-1": 42, "symmetry": "Eg", "allowed_in": "Raman", "gruneisen_parameter": null, "slope_cm-1_per_GPa": null, "kinetic_energy_and_motion": "O 59%, Gd 41%"}, {"frequency_cm-1": 81, "symmetry": "A2u", "allowed_in": "infrared", "gruneisen_parameter": 12.4, "slope_cm-1_per_GPa": 5.3, "kinetic_energy_and_motion": "O 42%, Gd 39%, Cu 19%"}, {"frequency_cm-1": 83, "symmetry": "A2g", "allowed_in": "neither Raman nor infrared", "gruneisen_parameter": 6.9, "slope_cm-1_per_GPa": 3.0, "kinetic_energy_and_motion": "Gd 97%"}, {"frequency_cm-1": 132, "symmetry": "Eu", "allowed_in": "infrared", "gruneisen_parameter": 3.6, "slope_cm-1_per_GPa": 2.5, "kinetic_energy_and_motion": "O 53%, Gd 27%, Cu 20%"}, {"frequency_cm-1": 196, "symmetry": "Eg", "allowed_in": "Raman", "gruneisen_parameter": 0.4, "slope_cm-1_per_GPa": 0.4, "kinetic_energy_and_motion": "Gd 59%, O 41%"}, {"frequency_cm-1": 244, "symmetry": "Eu", "allowed_in": "infrared", "gruneisen_parameter": 1.4, "slope_cm-1_per_GPa": 1.8, "kinetic_energy_and_motion": "O 56%, Cu 31%"}, {"frequency_cm-1": 293, "symmetry": "A2u", "allowed_in": "infrared", "gruneisen_parameter": 0.58, "slope_cm-1_per_GPa": 0.9, "kinetic_energy_and_motion": "O 54%, Cu 44%"}, {"frequency_cm-1": 314, "symmetry": "Eu", "allowed_in": "infrared", "gruneisen_parameter": 1.54, "slope_cm-1_per_GPa": 2.6, "kinetic_energy_and_motion": "Cu 96%"}, {"frequency_cm-1": 317, "symmetry": "A1u", "allowed_in": "neither Raman nor infrared", "gruneisen_parameter": 1.37, "slope_cm-1_per_GPa": 2.3, "kinetic_energy_and_motion": "Cu 99%"}, {"frequency_cm-1": 341, "symmetry": "A2g", "allowed_in": "neither Raman nor infrared", "gruneisen_parameter": 1.0, "slope_cm-1_per_GPa": 1.8, "kinetic_energy_and_motion": "O 97%"}, {"frequency_cm-1": 363, "symmetry": "A1g", "allowed_in": "Raman", "gruneisen_parameter": 0.48, "slope_cm-1_per_GPa": 0.9, "kinetic_energy_and_motion": "O 100%"}, {"frequency_cm-1": 414, "symmetry": "Eu", "allowed_in": "infrared", "gruneisen_parameter": 1.16, "slope_cm-1_per_GPa": 2.6, "kinetic_energy_and_motion": "O 76%, Cu 22%"}, {"frequency_cm-1": 445, "symmetry": "Eg", "allowed_in": "Raman", "gruneisen_parameter": 2.01, "slope_cm-1_per_GPa": 4.8, "kinetic_energy_and_motion": "O 100%; stretches Cu–O"}, {"frequency_cm-1": 463, "symmetry": "A1u", "allowed_in": "neither Raman nor infrared", "gruneisen_parameter": 0.81, "slope_cm-1_per_GPa": 2.0, "kinetic_energy_and_motion": "O 99%"}, {"frequency_cm-1": 485, "symmetry": "Eg", "allowed_in": "Raman", "gruneisen_parameter": 1.52, "slope_cm-1_per_GPa": 3.9, "kinetic_energy_and_motion": "O 100%; stretches Cu–O"}, {"frequency_cm-1": 572, "symmetry": "A2u", "allowed_in": "infrared", "gruneisen_parameter": 2.35, "slope_cm-1_per_GPa": 7.1, "kinetic_energy_and_motion": "O 86%; stretches Cu–O"}, {"frequency_cm-1": 610, "symmetry": "Eu", "allowed_in": "infrared", "gruneisen_parameter": 2.09, "slope_cm-1_per_GPa": 6.8, "kinetic_energy_and_motion": "O 93%; stretches Cu–O"}, {"frequency_cm-1": 612, "symmetry": "A2g", "allowed_in": "neither Raman nor infrared", "gruneisen_parameter": 1.85, "slope_cm-1_per_GPa": 6.0, "kinetic_energy_and_motion": "O 100%; stretches Cu–O"}], "bulk_modulus_GPa": 188, "percent_change_of_axes_for_1_percent_of_volume": {"a": 0.29, "c": 0.41}}, "ground_state": {"method": "r²SCAN", "program": "dft", "energy_above_hull_meV_per_atom": 44, "magnetic_order": "antiferromagnetic"}, "notes_on_the_results": {"notes": ["A separate calculation of its harmonic spectrum, by frozen waves, found no imaginary mode at its own wavevectors.", "The remaining notes are on the crystal's structure and ground state.", "Another structure of this formula, one built by analogy in space group Pnma, lies 16 meV per atom below the crystal.", "Without a U, the gap in r²SCAN of a compound with moments on an open d shell can be several times too narrow."]}, "run_times": {"this_property": ["r²SCAN relaxation in a fixed cell, 5 runs (10 atoms, 7×7×7 k-mesh, spin-polarised): from 15 s (1 step) to 25 s (5 steps) on 16 vCPUs (AMD EPYC), summing to 96 s.", "r²SCAN finite-difference Γ-point phonons with their ground state, 4 runs (10 atoms, spin-polarised): from 3.4 min (6×6×6 k-mesh) to 21 min (1,024 k-points) on 16 vCPUs (AMD EPYC), summing to 52 min.", "Together these used 14 vCPU-hours."]}}